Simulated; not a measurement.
{"material": "P4/nmm LaOBr(001) on Fm-3m Rh(100)", "what": "A dielectric film's permittivity, and the inverse capacitance of its ideal interface, calculated in r²SCAN+rVV10", "check_against_measurements": "The interface capacitance from this method failed its check against measurements, so it is only an ideal, abrupt interface's and shouldn't be taken for a real device's. On six measured capacitors it did worse than guessing, being about 60 m²/F too low for two of amorphous Al₂O₃, for which sapphire stood in, and from 7 too low to 9 too high for the others. The permittivities were far better than guessing, but also missed the bars that were set beforehand: the static one through a few crystals with soft modes, and the electronic one narrowly.", "cell": {"method": "Both lattices are from r²SCAN+rVV10 in VASP, and the electrode is strained to fit the film. This is the pair's smallest fit, whose faces needn't be those that would grow. The learned potential PET-MAD, with D3's dispersion, relaxed 32 placings and chose the endings and how the two lie. r²SCAN+rVV10 in our DFT code then relaxed the stack to 0.01 eV/Å, within any symmetry that it nearly had, and with the electrode's last 3 Å held where that potential left it. The DFT runs have no spin. It wasn't searched for unstable modes, and nothing tests whether the two would react.", "film": {"bulk_lattice_lengths_A": [4.143, 4.143, 7.401], "atoms": 60, "thickness_between_outer_atoms_A": 35.1, "plane_at_the_interface_before_relaxing": "2 Br"}, "electrode": {"bulk_lattice_lengths_A": [3.795, 3.795, 3.795], "atoms": 30, "thickness_between_outer_atoms_A": 9.6, "plane_at_the_interface_before_relaxing": "5 Rh", "strain_in_the_plane": "−2.3% and −2.3%"}, "shortest_distance_across": "2.65 Å, from the electrode's Rh to the film's Br"}, "definitions": "The permittivity is along the film's normal. For a film of thickness t, 1/C per area is t/(ε ε₀) plus this one interface's inverse capacitance, and a capacitor's other interface adds its own. t counts from where the film would begin if all its atoms had the density of its middle, and each Å by which that plane is moved into the film adds 11.29/ε m²/F. A negative value only means that the film acts thinner than t. The added oxide thickness is the same quantity in Å of SiO₂. The electrode's imperfect screening is included. A small part of that, the Fermi level's rise within its bands, was worked out from its levels outside the program. Here t counts from 1.17 Å above the electrode's highest atom. Our DFT code's own output counts t from the input's dielectric_boundary, midway between the two sides, and lacks that small part, so it prints another value.", "with_relaxed_ions": {"method": "r²SCAN+rVV10, on 5×5 k-points with 0.15 eV of Gaussian smearing. A charged sheet over the film draws in 3×10¹² electrons per cm², and the values come from a straight line through the potential's change in the film. The ions relax in its field, at 0 K, with the film free along its normal and in shear but clamped in its plane. Constant forces cancel those that the first relaxation left.", "program": "Our DFT code (PAW, 500 eV)", "known_error": "The permittivity was a median of 4% from measurements at room temperature, on 39 crystals, but four of the five measured above 30 came out 18 to 110% too high. The inverse capacitance failed its check, and in trials on about 40 stacks a thicker film, a tighter relaxation or an electrode's finer k-mesh moved it by up to 0.8 m²/F, but for one that then fell into another structure. Along one direction, this crystal's permittivity was 37% too high in a stack and 23% in the bulk.", "errors_from_the_lines_bend_and_any_leak_alone": {"permittivity": 0.03, "inverse_capacitance_m2_per_F": 0.06}, "static_permittivity": 11.1, "inverse_interface_capacitance_m2_per_F": -1.0, "added_oxide_thickness_A": -0.3}, "with_frozen_ions": {"method": "r²SCAN+rVV10, on 5×5 k-points with 0.15 eV of Gaussian smearing. A charged sheet over the film draws in 3×10¹² electrons per cm², and the values come from a straight line through the potential's change in the film. The ions are frozen.", "program": "Our DFT code (PAW, 500 eV)", "known_error": "The permittivity was 5% too high on average, against 36 measured crystals. This inverse capacitance wasn't compared with measurements. A k-mesh twice as fine moved it by up to 0.3 m²/F on ten electrodes. VASP repeated it within 0.5 on five of the six stacks that had a value in both codes.", "errors_from_the_lines_bend_and_any_leak_alone": {"permittivity": 0.003, "inverse_capacitance_m2_per_F": 0.04}, "electronic_permittivity": 4.26, "inverse_interface_capacitance_m2_per_F": -2.3, "added_oxide_thickness_A": -0.8}, "bulk_crystal": {"method": "The dielectric response of the film's bulk crystal in r²SCAN+rVV10, along the film's normal, at 0 K and in a fixed cell", "program": "our DFT code", "known_error": "Against measurements, the electronic value was 5% too high on average (41 crystals). The static one was a median of 5% off (43), but up to 60% too high where a mode is soft, and over three times too high in rutile.", "pressure_at_this_lattice_GPa": 0.1, "static_permittivity": 11.1, "electronic_permittivity": 4.27}, "structure": {"about": "As relaxed above. The first 60 atoms are the film's.", "cell_in_the_plane_A": [[4.143, 4.143], [-4.143, 4.143]], "symbols": "Br La O O La Br Br La O O La Br Br La O O La Br Br La O O La Br Br La O O La Br Br La O O La Br Br La O O La Br Br La O O La Br Br La O O La Br Br La O O La Br Rh Rh Rh Rh Rh Rh Rh Rh Rh Rh Rh Rh Rh Rh Rh Rh Rh Rh Rh Rh Rh Rh Rh Rh Rh Rh Rh Rh Rh Rh", "positions_A": "-2.07 4.15 52.94; 0.00 2.07 51.35; -4.14 4.15 50.16; -2.07 6.22 50.16; -2.07 4.15 48.97; 0.00 2.07 47.47; -2.07 4.15 45.43; 0.00 2.07 43.93; 0.00 0.00 42.74; 2.08 2.07 42.74; -2.07 4.15 41.54; 0.00 2.07 40.05; -2.07 4.15 38.00; 0.00 2.07 36.51; 0.00 0.00 35.31; 2.08 2.07 35.31; -2.07 4.15 34.12; 0.00 2.07 32.62; -2.07 4.15 30.57; 0.00 2.07 29.08; 0.00 0.00 27.88; 2.08 2.07 27.88; -2.07 4.15 26.68; 0.00 2.07 25.19; -2.07 4.15 23.14; 0.00 2.07 21.64; -4.14 4.14 20.44; -2.07 6.21 20.44; -2.07 4.15 19.24; 0.00 2.07 17.85; 2.08 4.15 52.94; 0.00 6.22 51.35; 0.00 4.15 50.16; -2.07 2.07 50.16; 2.08 4.15 48.97; 0.00 6.22 47.47; 2.08 4.15 45.43; 0.00 6.22 43.93; 0.00 4.15 42.74; -2.07 2.07 42.74; 2.08 4.15 41.54; 0.00 6.22 40.05; 2.08 4.15 38.00; 0.00 6.22 36.51; 0.00 4.15 35.31; -2.07 2.07 35.31; 2.08 4.15 34.12; 0.00 6.22 32.62; 2.08 4.15 30.57; 0.00 6.22 29.08; 0.00 4.15 27.88; -2.07 2.07 27.88; 2.08 4.15 26.68; 0.00 6.22 25.19; 2.08 4.15 23.14; 0.00 6.22 21.64; 0.00 4.15 20.44; -2.06 2.08 20.44; 2.08 4.15 19.24; 0.00 6.22 17.85; -2.07 4.15 6.00; 1.25 1.66 7.87; -2.07 4.15 9.79; 1.24 1.65 11.75; -2.07 4.15 13.68; 1.29 1.67 15.57; 0.42 3.32 6.00; -0.41 4.97 7.87; 0.42 3.32 9.80; -0.42 4.98 11.75; 0.41 3.33 13.67; -0.40 4.93 15.57; 1.25 5.80 6.00; 0.42 7.46 7.87; 1.25 5.80 9.80; 0.42 7.46 11.75; 1.26 5.81 13.67; 0.41 7.50 15.57; -0.41 0.83 6.00; -1.24 2.49 7.87; -0.41 0.83 9.80; -1.24 2.49 11.75; -0.40 0.82 13.67; -1.28 2.48 15.57; -1.24 6.63 6.00; 2.08 4.15 7.87; -1.24 6.63 9.80; 2.08 4.15 11.76; -1.25 6.62 13.67; 2.08 4.15 15.53"}, "run_times": ["structure search with the learned potential PET-MAD and D3 (90 atoms): 148 s on 16 vCPUs (AMD EPYC).", "r²SCAN+rVV10 relaxation of the stack in our DFT code (90 atoms): 205 s on 16 vCPUs (AMD EPYC).", "r²SCAN+rVV10 gating of the stack with frozen ions in our DFT code (90 atoms): 427 s on 16 vCPUs (AMD EPYC).", "r²SCAN+rVV10 gating of the stack with relaxed ions in our DFT code (90 atoms): 1,105 s on 16 vCPUs (AMD EPYC).", "r²SCAN+rVV10 dielectric response of the bulk crystal in our DFT code (6 atoms): 66 s on 16 vCPUs (Intel Xeon)."]}